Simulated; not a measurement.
{"formula": "Sr2Pd3Au4", "space_group": "Fmmm", "property": "relaxed structure and formation energy", "method": {"name": "r²SCAN", "program": "dft", "known_error": "On alloys and other crystals with few anions or none in our tests, it missed measured formation enthalpies by 0.05 eV per atom and volumes by 1.5% on average. Its competing phases and elements may have used any of our builds. Put on one zero, their energies agreed within 0.13 meV per atom in nine of ten, but about one magnetic run in fifty ended in another state."}, "notes": ["A learned potential took the relaxation's first steps, and DFT finished it. No distortion of lower symmetry was looked for, except any that an order of spins or orbitals brings, so the crystal may be unstable against one.", "The values with spin–orbit coupling rest on a further run, with no atom moved. All the others leave it out.", "The hull is built from a list of measured and predicted phases of these elements, in the same method. Most of those were relaxed by a learned potential and then loosely by DFT, which in a few left the potential's cell as it was.", "In our tests the cohesive energies of 22 transition metals missed by 0.4 eV per atom on average, and a compound carries its elements' errors in proportion.", "The states at the Fermi level are averaged over about 0.1 eV.", "A label such as Pd1 counts that element's sites, in the structure's order.", "The formation energy is relative to fcc Sr (ferromagnetic in r²SCAN, unlike the real metal; the moments lower that metal by about 8 meV per Sr atom), fcc Pd (ferromagnetic in r²SCAN, unlike the real metal; the moments lower that metal by about 10 meV per Pd atom) and fcc Au.", "Our list of phases has no other structure of this formula, so none was compared."], "caution": "Some of these results are doubtful; see the notes after them.", "structure": {"cell": {"a": 5.527, "b": 9.529, "c": 13.846}, "sites": [["Sr", "8i", 0, 0, 0.3688], ["Pd", "4a", 0, 0, 0], ["Pd", "8e", 0.25, 0.25, 0], ["Au", "16m", 0, 0.1682, 0.1668]], "relaxed_in": "r²SCAN", "before_relaxation": {"source": "a calculated one from the Alexandria database", "space_group": "Fmmm", "cell": {"a": 5.56, "b": 9.615, "c": 14.002}, "sites": [["Sr", "8i", 0, 0, 0.3696], ["Pd", "4a", 0, 0, 0], ["Pd", "8e", 0.25, 0.25, 0], ["Au", "16m", 0, 0.167, 0.1674]]}}, "values": {"formation_energy_eV_per_atom": -0.605, "energy_above_hull_meV_per_atom": 15, "cohesive_energy_eV_per_atom": 3.89, "band_gap_eV": 0.0, "states_at_fermi_level_per_eV_per_atom": 0.3, "unenhanced_sommerfeld_coefficient_mJ_per_K2_per_mol_of_atoms": 0.72, "density_g_per_cm3": 11.68, "volume_Å3_per_atom": 20.26, "magnetic_order": "none", "formation_energy_with_spin_orbit_eV_per_atom": -0.597, "band_gap_with_spin_orbit_eV": 0.0, "states_at_fermi_level_with_spin_orbit_per_eV_per_atom": 0.31, "dimensions_of_bonding": 3, "is_polar": false, "nearest_neighbours_Å": {"Pd–Pd": 2.75, "Au–Au": 2.78, "Sr–Au": 3.2}, "neighbours": {"Sr": "8 Au (2 at 3.20, 2 at 3.22 and 4 at 3.23 Å), 6 Pd (4 at 3.30 and 2 at 3.31 Å) and 1 Sr at 3.63 Å", "Pd1": "4 Pd at 2.75 Å, 4 Au at 2.81 Å and 4 Sr at 3.31 Å [icosahedron]", "Pd2": "4 Pd (2 at 2.75 and 2 at 2.76 Å), 4 Au at 2.80 Å and 4 Sr at 3.30 Å [icosahedron]", "Au": "4 Au (1 at 2.78, 2 at 3.17 and 1 at 3.21 Å), 3 Pd (2 at 2.80 and 1 at 2.81 Å) and 4 Sr (1 at 3.20, 1 at 3.22 and 2 at 3.23 Å)"}, "lowest_mixture_of_other_formulas": [{"formula": "Sr2Pd5Au5", "space_group": "Pmmm", "share_of_atoms": 0.571, "formation_energy_eV_per_atom": -0.541, "structure_is_from": "Alexandria"}, {"formula": "SrAu2", "space_group": "Imma", "share_of_atoms": 0.238, "formation_energy_eV_per_atom": -0.793, "structure_is_from": "the Materials Project"}, {"formula": "SrPd2Au", "space_group": "R-3m", "share_of_atoms": 0.191, "formation_energy_eV_per_atom": -0.642, "structure_is_from": "Alexandria"}], "energy_above_that_mixture_meV_per_atom": 15}, "notes_on_the_results": {"notes": ["In a separate calculation of its elastic constants at 0 K, a strain lowered the structure's energy, so it came out mechanically unstable. These values are for it undistorted.", "The relaxed crystal is itself among the listed phases, one from Alexandria.", "No lower state came from starting with parallel spins."]}, "run_times": {"relaxation_and_ground_state": ["The learned potential PET-MAD, first guess at the structure, which DFT may not use (9 atoms): 10 s on 4 vCPUs (AMD EPYC).", "r²SCAN single point, 5 runs (9 atoms): from 13 s (192 k-points, light settings) to 31 s (504 k-points) on 4 vCPUs (AMD EPYC), summing to 1.7 min.", "r²SCAN relaxation (9 atoms, 245 k-points, 5 steps): 13 s on 16 vCPUs (AMD EPYC).", "r²SCAN single point with band energies (9 atoms, 245 k-points, bands at 195 k-points): 16 s on 16 vCPUs (AMD EPYC).", "r²SCAN single point with density of states (9 atoms, 108 k-points, 864-point k-mesh for the density of states): 11 s on 16 vCPUs (AMD EPYC).", "r²SCAN+SOC single point with density of states (9 atoms, 108 k-points, 864-point k-mesh for the density of states): 30 s on 16 vCPUs (AMD EPYC).", "Together these used 26 vCPU-minutes."]}}